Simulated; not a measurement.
{"title": "an adsorbed ReBr taking Br from the terrace, and leaving as ReBr₂, on Re(0001) with 4 Br on the cell's terrace", "sort": "a metal adatom's uptake of a ligand, and its desorption", "process": "chemical etching, by neutral molecules or atoms in a vacuum, with no ions, light or solvent", "equation": "*ReBr + *Br → ReBr₂(g)", "notation": "A star marks an atom or group that is bound to the metal, and (g) one molecule in the gas. The adatom is written with every ligand that touches it, whether or not that also touches the terrace.", "surface": "Re(0001), with one Re adatom as *ReBr, and 4 further Br on the terrace in each cell (3.8 per nm²). A learned potential relaxed 240 arrangements, and DFT 3 of the lowest that have just those ligands on the adatom, a further Br near it and a whole terrace. The lowest that kept those ligands and the terrace in DFT is used, and another form may be lower.", "series": [{"series": "A metal's adatom takes a ligand from the terrace and desorbs (the element that it takes: Br; the atoms of that element that it already has: 1; its other ligands, which are O atoms: 0; the atoms of that element on the cell's terrace: 4)", "what_changes": "the metal and its face", "here": "Re on Re(0001)"}, {"series": "A metal's adatom takes a ligand from the terrace and desorbs (the metal and its face: Re on Re(0001); the atoms of that element that it already has: 1; its other ligands, which are O atoms: 0; the atoms of that element on the cell's terrace: 4)", "what_changes": "the element that it takes", "here": "Br"}, {"series": "A metal's adatom takes a ligand from the terrace and desorbs (the metal and its face: Re on Re(0001); the element that it takes: Br; its other ligands, which are O atoms: 0; the atoms of that element on the cell's terrace: 4)", "what_changes": "the atoms of that element that it already has", "here": 1}, {"series": "A metal's adatom takes a ligand from the terrace and desorbs (the metal and its face: Re on Re(0001); the element that it takes: Br; the atoms of that element that it already has: 1; its other ligands, which are O atoms: 0)", "what_changes": "the atoms of that element on the cell's terrace", "here": 4}], "method": {"slab": "The slab was cut from the bulk crystal, with 4 atomic layers. The lowest 2 are held at the bulk's places. For this record DFT relaxed all but the 32 held atoms of the slab's 70 (Re₆₅Br₅), in a periodic cell of 11.01 by 11.01 Å at 120° (1.05 nm²) that is 22.5 Å high.", "dft": "Plane-wave PAW DFT, with a cutoff of 510 eV (around which the plane waves fade out), a 3×3 mesh of k-points centred on Γ, Gaussian smearing of 0.2 eV and a dipole correction. Each gas is one molecule in a box, at the same cutoff. Structures were converged on r²SCAN+rVV10's own forces, to 0.03 eV/Å unless a doubt says otherwise, by our optimiser, in which a learned potential only chooses the next point. Each energy is then a single point with a search for lower electronic states, magnetic ones included. The values in rev-vdW-DF2 and RPBE are such single points on r²SCAN+rVV10's structures, and not those methods' own minima or saddles. RPBE has no dispersion term, so can put a state that dispersion binds, as it does a large adsorbed molecule, far too high.", "search": "Paths were searched with the potential PET-MAD (PET-MAD-S 1.6, learned from r²SCAN without spin), with D3(BJ) added. From 6 choices of reacting atoms it relaxed 385 poses with the bonds half made, tried to climb from 16 of them to saddles, and drove the bonds from 40 other starts, and found 41 paths, repeats included. The choices were of these sorts: with Br pulled along the terrace; with Br pulled off the terrace. 6 of the lowest paths were then tried in DFT. The record gives the lowest, preferring those without side reactions. Each saddle has a negative curvature in DFT, and was followed down on both sides. A lower path, or another reaction altogether, may exist. Beside those counts, a second search from 54 new starts, with another learned potential, offered DFT three further paths. A further search with the first potential set a terrace's Br down all around the group, and pulled it in from 8 places where it came to rest. That gave no path, or none that looked clearly better, for DFT to follow. The path leaves out a move of over 1 Å on the terrace. So a learned potential tried 262 hops, turns and uptakes, in search of a whole route, with any minima that the terrace's symmetry or an exchange of like atoms relates taken as one. DFT sized 2 routes, by a few steps of relaxation at new minima, and across the proposed modes of new saddles.", "zero_point_terms": "They are harmonic, from the vibrations of 9 atoms at and around the reacting bonds, with all the others held.", "warnings": "The optimiser's points go through the program's interface for dynamics, which can warn of a trajectory's energy whenever the search jumps to an unrelated structure. A real change of electronic state at a given structure shows against its single point, and is then listed as a doubt."}, "known_errors": ["This sort of step hasn't been checked against measurements. In a related check of 14 measured bonds of H, O, Cl and I atoms to metals, r²SCAN+rVV10 overbound by a mean 12% (28% in the four with a halogen), where RPBE erred by 5%.", "In 25 such steps whose site and path were searched again, from other seeds and harder, the barrier moved by a mean 0.09 eV (16%). It fell by 0.1 to 0.2 eV in four, and rose by 0.1 to 0.5 eV in six. ", "Energies are electronic ones, extrapolated to no smearing, with no zero-point, thermal or entropy terms and no spin–orbit coupling. They hold for this slab and coverage, and the slab's size wasn't varied for this case.", "The adatom stands for one that a step edge, an ion or earlier etching has supplied, and the cost of making it isn't included. Real metals often etch through a thicker reacted layer, or as dimers and trimers, which weren't calculated."], "doubts": ["The leaving molecule has an open shell, for which semilocal DFT without spin–orbit coupling is less sure. That bears only on the energies to the gas."], "reacting_bonds": {"mechanism_searched": "The adatom binds one more Br, which may also stay bound to the terrace. The path ends at the adsorbed ReBr₂, if that has a minimum, and the desorption is then given only as an energy.", "bonds_to_form": ["Re65–Br68"], "bonds_free_to_break_or_stay": ["Re58–Br68", "Re63–Br68", "Re62–Br68"]}, "outcome": "One saddle was found on the path. The step's largest rise is from the surface before the step to the products apart. The barrier counts from before a move of 2.6 Å to the path's start, whose own saddle wasn't located. At the path's end the new ligand is on 1 terrace atom.", "values": [{"quantity": "barrier", "definition": "The energy of the saddle less that of the surface before the step. The path itself starts 0.36 eV above the latter, and no saddle between those two was converged.", "eV": {"r²SCAN+rVV10": 0.46, "rev-vdW-DF2": 0.4, "RPBE": 0.39}, "agreement": "The slab's 2 methods with dispersion span 0.06 eV, or 13% of r²SCAN+rVV10's value.", "zero_point_term_to_add_eV": {"r²SCAN+rVV10": -0.01}}, {"quantity": "reverse barrier", "definition": "The energy of the saddle less that of the path's end.", "eV": {"r²SCAN+rVV10": 0.04, "rev-vdW-DF2": 0.04, "RPBE": 0.09}, "agreement": "The slab's 2 methods with dispersion span 0.00 eV.", "zero_point_term_to_add_eV": {"r²SCAN+rVV10": -0.01}}, {"quantity": "largest rise", "definition": "Each method's own largest rise from one state to a later one, between the reactants and the products, among the states that it calculated. In r²SCAN+rVV10 it's from the surface before the step to the products apart.", "eV": {"r²SCAN+rVV10": 6.06, "rev-vdW-DF2": 6.36, "RPBE": 4.61}, "agreement": "The slab's 2 methods with dispersion span 0.30 eV, or 5% of r²SCAN+rVV10's value.", "zero_point_term_to_add_eV": {"r²SCAN+rVV10": -0.03}}, {"quantity": "reaction energy", "definition": "The energy of the products apart less that of the surface before the step. It's negative where the step releases energy. The surface after is the lowest of 3 relaxed forms.", "eV": {"r²SCAN+rVV10": 6.06, "rev-vdW-DF2": 6.36, "RPBE": 4.61}, "agreement": "The slab's 2 methods with dispersion agree on the sign, and span 0.30 eV, or 5% of r²SCAN+rVV10's value. RPBE, without dispersion, has the same sign as r²SCAN+rVV10.", "zero_point_term_to_add_eV": {"r²SCAN+rVV10": -0.03}}, {"quantity": "reaction energy before anything leaves", "definition": "The energy of the path's end less that of the surface before the step. The path's end may not be the adsorbed product's lowest form.", "eV": {"r²SCAN+rVV10": 0.42, "rev-vdW-DF2": 0.36, "RPBE": 0.3}, "agreement": "The slab's 2 methods with dispersion agree on the sign, and span 0.06 eV, or 14% of r²SCAN+rVV10's value. RPBE, without dispersion, has the same sign as r²SCAN+rVV10.", "zero_point_term_to_add_eV": {"r²SCAN+rVV10": 0.0}}, {"quantity": "desorption energy of what leaves", "definition": "The energy of the products apart less that of the path's end. It includes the surface's relaxation afterwards, and no barrier to it was searched for. The path's end may not be the adsorbed product's lowest form.", "eV": {"r²SCAN+rVV10": 5.64, "rev-vdW-DF2": 6.0, "RPBE": 4.3}, "agreement": "The slab's 2 methods with dispersion agree on the sign, and span 0.36 eV, or 6% of r²SCAN+rVV10's value. RPBE, without dispersion, has the same sign as r²SCAN+rVV10.", "zero_point_term_to_add_eV": {"r²SCAN+rVV10": -0.02}}, {"quantity": "reaction energy to the lowest adsorbed product found", "definition": "The energy of the lowest adsorbed product of a separate search, to which no path was calculated, less that of the surface before the step. In it the adatom is on 4 terrace atoms, and has Br at 2.44 Å (on 1 terrace atom) and Br at 2.45 Å (on 1 terrace atom).", "eV": {"r²SCAN+rVV10": -0.08, "rev-vdW-DF2": -0.09, "RPBE": 0.07}, "agreement": "The slab's 2 methods with dispersion agree on the sign, and span 0.01 eV. RPBE, without dispersion, has the opposite sign to r²SCAN+rVV10."}, {"quantity": "desorption energy from the lowest adsorbed product found", "definition": "The energy of the products apart less that of this adsorbed product. No barrier to it was searched for.", "eV": {"r²SCAN+rVV10": 6.14, "rev-vdW-DF2": 6.45, "RPBE": 4.54}, "agreement": "The slab's 2 methods with dispersion agree on the sign, and span 0.31 eV, or 5% of r²SCAN+rVV10's value. RPBE, without dispersion, has the same sign as r²SCAN+rVV10."}], "rate_constants": {"about": "log₁₀ of rates in s⁻¹ over one saddle at one site, by harmonic transition-state theory. Each takes its method's energies, and r²SCAN+rVV10's quantum vibrations of the atoms that the zero-point terms cover, with those under 50 cm⁻¹ raised to that. The spread is that of the methods with dispersion. It isn't the whole error, since tunnelling, other paths, anharmonic motion and the other atoms' entropy are left out. None is given where a barrier is too low for the theory, or from a molecule that the method binds by under 3kT. They haven't been checked against measurements, and aren't rates of growth or etching.", "tables": [{"of": "From the surface before the step over the saddle. The products lie above this saddle, so the whole step can be far slower.", "rates": [{"celsius": 25, "log10_per_second": {"r²SCAN+rVV10": 4.8, "rev-vdW-DF2": 5.8, "RPBE": 6.0}, "spread_in_decades": 1.0}, {"celsius": 250, "log10_per_second": {"r²SCAN+rVV10": 8.1, "rev-vdW-DF2": 8.7, "RPBE": 8.8}, "spread_in_decades": 0.6}, {"celsius": 600, "log10_per_second": {"r²SCAN+rVV10": 9.9, "rev-vdW-DF2": 10.3, "RPBE": 10.3}, "spread_in_decades": 0.4}]}, {"of": "Backwards from the path's end over the saddle.", "rates": [{"celsius": 25, "log10_per_second": {"r²SCAN+rVV10": 11.7, "rev-vdW-DF2": 11.7, "RPBE": 10.9}, "spread_in_decades": 0.0}, {"celsius": 250, "log10_per_second": {"r²SCAN+rVV10": 12.0, "rev-vdW-DF2": 12.0, "RPBE": 11.6}, "spread_in_decades": 0.0}, {"celsius": 600, "log10_per_second": {"r²SCAN+rVV10": 12.2, "rev-vdW-DF2": 12.2, "RPBE": 11.9}, "spread_in_decades": 0.0}]}]}, "notes": ["In the surface after the step the other adsorbed Br atoms are in the lowest arrangement that was relaxed for this record, so the energies to the gas include their rearranging."], "states": {"about": "All of these are r²SCAN+rVV10's, unless a key names another method. An atom's number is its place in the cell, and a bonded neighbour is any atom within about 1.3 times the sum of the covalent radii, which at a saddle can be a mere contact. Energies count from the surface before the step, with any arriving gas far away. An imaginary wavenumber is from DFT's curvature along a direction that the optimiser's model gave, so its size is a lower limit. Atoms' moments are Hirshfeld's. Where a molecule has no bound empty level, its LUMO is a state of its box. A d band's centre is taken from 10 eV below the Fermi level to 5 eV above. The dipole is the whole cell's, and is positive where its positive end is on top.", "in_order": [{"state": "the surface before the step", "is": "a minimum", "energy_eV": 0.0, "lengths_Å": {"Re65–Br68": 4.63, "Re58–Br68": 2.66, "Re63–Br68": 2.63, "Re62–Br68": 2.69}, "bonded_neighbours_Å": {"Re58": "9 Re at 2.60 to 2.82, Br68 2.66", "Re62": "Br70 2.65, Br68 2.69, 9 Re at 2.70 to 2.82", "Re63": "9 Re at 2.59 to 2.79, Br68 2.63", "Re65": "Re60 2.41, Re55 2.42, Re59 2.44, Br66 2.42", "Br68": "Re63 2.63, Re58 2.66, Re62 2.69"}, "bader_charges_e": {"Re58": 0.07, "Re62": 0.11, "Re63": 0.09, "Re65": 0.2, "Br68": -0.42}, "work_function_eV": 5.09, "d_band_centres_from_the_fermi_level_eV": {"Re58": -0.88, "Re62": -0.95, "Re63": -0.9, "Re65": -0.72}, "dipole_e_Å": 0.1}, {"state": "the path's start", "is": "a minimum", "energy_eV": 0.36, "lengths_Å": {"Re65–Br68": 3.22, "Re58–Br68": 2.65, "Re63–Br68": 3.9, "Re62–Br68": 4.64}, "other_bonds_since_the_reactants": "Re54–Br68 and Re59–Br68 formed"}, {"state": "the saddle", "is": "a saddle", "energy_eV": 0.46, "lengths_Å": {"Re65–Br68": 2.64, "Re58–Br68": 3.13, "Re63–Br68": 3.94, "Re62–Br68": 4.95}, "angles_deg": {"Re58–Br68–Re65": 112, "Re63–Br68–Re65": 94, "Re62–Br68–Re65": 125}, "imaginary_wavenumber_per_cm": 32, "bonded_neighbours_Å": {"Re58": "9 Re at 2.60 to 2.76", "Re62": "Br70 2.64, 9 Re at 2.65 to 2.79", "Re63": "9 Re at 2.58 to 2.80", "Re65": "Re55 2.37, Re60 2.42, Re59 2.59, Br66 2.43, Br68 2.64", "Br68": "Re65 2.64, Re59 2.67"}, "bader_charges_e": {"Re58": 0.01, "Re62": 0.04, "Re63": -0.01, "Re65": 0.37, "Br68": -0.42}, "work_function_eV": 5.08, "dipole_e_Å": 0.11, "other_bonds_since_the_reactants": "Re59–Br68 formed"}, {"state": "the path's end", "is": "a minimum", "energy_eV": 0.42, "lengths_Å": {"Re65–Br68": 2.52, "Re58–Br68": 3.54, "Re63–Br68": 3.73, "Re62–Br68": 5.03}, "bonded_neighbours_Å": {"Re58": "9 Re at 2.60 to 2.78", "Re62": "Br70 2.64, 9 Re at 2.65 to 2.79", "Re63": "9 Re at 2.59 to 2.81", "Re65": "Re55 2.38, Re60 2.40, Re59 2.67, Br66 2.43, Br68 2.52", "Br68": "Re65 2.52, Re59 2.66"}, "bader_charges_e": {"Re58": 0.0, "Re62": 0.03, "Re63": 0.0, "Re65": 0.41, "Br68": -0.41}, "work_function_eV": 5.1, "dipole_e_Å": 0.1, "other_bonds_since_the_reactants": "Re59–Br68 formed"}, {"state": "the surface after the step", "is": "a minimum", "bonded_neighbours_Å": {"Re58": "9 Re at 2.60 to 2.79", "Re62": "9 Re at 2.64 to 2.85, Br70 2.66", "Re63": "9 Re at 2.60 to 2.79"}, "bader_charges_e": {"Re58": -0.04, "Re62": 0.04, "Re63": -0.04}, "work_function_eV": 4.66, "dipole_e_Å": 0.37}, {"state": "the leaving gas", "is": "a molecule of ReBr₂", "lengths_Å": {"Re65–Br68": 2.41}, "bonded_neighbours_Å": {"Re65": "Br66 2.41, Br68 2.41", "Br68": "Re65 2.41"}, "bader_charges_e": {"Re65": 0.99, "Br68": -0.5}, "moments_muB": {"molecule": 5.0, "Re65": 4.52, "Br66": 0.24, "Br68": 0.24}, "homo_lumo_gap_eV": {"r²SCAN+rVV10": 2.17}}]}, "structures": {"about": "Positions in Å of the reacting groups and the atoms that hold them, with the vacuum along +z. The minima and saddles are r²SCAN+rVV10's. The slab is periodic in its plane, so two bonded atoms may be printed a cell apart.", "the path's start": "Re54 2.72 3.16 12.58; Re55 1.27 5.52 12.67; Re58 5.51 3.18 12.59; Re59 4.16 5.62 12.77; Re60 2.80 8.07 12.65; Re62 8.25 3.20 12.67; Re63 6.90 5.54 12.57; Re65 2.50 6.58 14.44; Br66 2.19 6.94 16.82; Br68 4.17 3.84 14.78", "the saddle": "Re54 2.73 3.18 12.55; Re55 1.27 5.52 12.68; Re58 5.50 3.19 12.58; Re59 4.19 5.58 12.70; Re60 2.81 8.01 12.67; Re62 8.25 3.19 12.68; Re63 6.91 5.54 12.57; Re65 2.51 6.42 14.48; Br66 1.78 7.04 16.71; Br68 4.11 4.42 15.11", "the path's end": "Re54 2.72 3.17 12.53; Re55 1.29 5.51 12.71; Re58 5.50 3.18 12.57; Re59 4.19 5.54 12.71; Re60 2.81 8.01 12.69; Re62 8.25 3.19 12.68; Re63 6.90 5.55 12.57; Re65 2.47 6.49 14.52; Br66 1.58 7.13 16.69; Br68 4.43 5.12 15.33"}, "run_times": ["search for an adatom's site with the learned potential PET-MAD and D3(BJ), 2 runs (70 atoms): 383 to 453 s each on 16 vCPUs (AMD EPYC, Intel Xeon).", "r²SCAN+rVV10 relaxation, with the learned potential PET-MAD choosing the steps, 12 runs (67 to 70 atoms): 132 to 851 s each on 16 vCPUs (AMD EPYC, AMD EPYC 9755, AMD EPYC 9R45, Intel Xeon).", "r²SCAN+rVV10 single point, with a search for lower electronic states, 14 runs (67 to 70 atoms): 420 to 2,413 s each on 16 vCPUs (AMD EPYC, Intel Xeon, Intel Xeon 6975P-C, Intel Xeon Platinum 8375C).", "r²SCAN+rVV10 relaxations of a molecule in the DFT code, from several shapes and spins (3 atoms): 3,145 s on 8 vCPUs (AMD EPYC 9755).", "starts for a second search with the learned potential PET-MAD and D3(BJ), 2 runs (70 atoms): 174 to 271 s each on 8 vCPUs (AMD EPYC, Intel Xeon).", "searches for saddles and their ends with a learned potential, and not DFT, 7 runs (70 atoms): 21 to 82 s each on one shared H100.", "single points on a second search's paths with the learned potential PET-MAD and D3(BJ), 2 runs (70 atoms): 45 to 47 s each on 4 vCPUs (AMD EPYC).", "search for the step's paths with the learned potential PET-MAD and D3(BJ), 2 runs (70 atoms): 868 to 2,799 s each on 16 vCPUs (AMD EPYC).", "r²SCAN+rVV10 search for saddles and their ends in the DFT code, with the learned potential PET-MAD choosing the steps (70 atoms): 3,767 s on 16 vCPUs (Intel Xeon).", "relaxations with the learned potential PET-MAD and D3(BJ) (67 atoms): 169 s on 8 vCPUs (Intel Xeon).", "r²SCAN+rVV10 relaxation of a molecule in the DFT code, with the learned potential PET-MAD choosing the steps, 2 runs (3 atoms): 81 to 105 s each on 8 vCPUs (Intel Xeon).", "r²SCAN+rVV10 single point of a molecule in the DFT code, with a search for lower electronic states, 2 runs (3 atoms): 66 to 92 s each on 8 vCPUs (Intel Xeon).", "rev-vdW-DF2 single point of a molecule in the DFT code, with a search for lower electronic states (3 atoms): 60 s on 8 vCPUs (Intel Xeon).", "RPBE single point of a molecule in the DFT code, with a search for lower electronic states (3 atoms): 22 s on 8 vCPUs (Intel Xeon).", "rev-vdW-DF2 single point, with a search for lower electronic states, 2 runs (70 atoms): 300 to 351 s each on 16 vCPUs (AMD EPYC, Intel Xeon).", "RPBE single point, with a search for lower electronic states, 2 runs (70 atoms): 404 to 543 s each on 16 vCPUs (Intel Xeon).", "rev-vdW-DF2 single points on 3 structures in the DFT code, with a search for lower electronic states (70 atoms): 922 s on 16 vCPUs (Intel Xeon).", "RPBE single points on 3 structures in the DFT code, with a search for lower electronic states (70 atoms): 2,090 s on 16 vCPUs (Intel Xeon Platinum 8259CL).", "r²SCAN+rVV10 force constants by finite differences in the DFT code, 4 runs (67 to 70 atoms): 1,456 to 2,346 s each on 16 vCPUs (AMD EPYC, Intel Xeon).", "r²SCAN+rVV10 force constants by finite differences in the DFT code (3 atoms): 285 s on 8 vCPUs (Intel Xeon).", "search for paths from an adatom's other sides with the learned potential PET-MAD and D3(BJ) (70 atoms): 1,563 s on 16 vCPUs (AMD EPYC).", "relaxations with a learned potential, and not DFT (70 atoms): 1 s on one shared H100.", "r²SCAN+rVV10 rough relaxation of a proposed saddle across its mode in the DFT code, with the learned potential PET-MAD choosing the steps, 5 runs (70 atoms): 125 to 274 s each on 16 vCPUs (AMD EPYC 9755, Intel Xeon).", "r²SCAN+rVV10 rough relaxation of a proposed minimum in the DFT code, with the learned potential PET-MAD choosing the steps, 3 runs (70 atoms): 142 to 217 s each on 16 vCPUs (AMD EPYC 9755, Intel Xeon Platinum 8488C)."]}